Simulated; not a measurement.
{"series": "Ag in place of Rh at the grain boundaries of RhAl (CsCl type)", "what_changes": "the boundary", "about": "These values are gathered from the members' own records, and the series may have further members that aren't given here. A pair of members is compared in the methods that have both. The methods disagree on it if two put it in opposite orders, each by more than any stated margin, and it's otherwise too close to tell if one is within that margin. Signs are counted likewise. A percentage is null where the mean size is within the margin. Agreement between methods doesn't show that they're right.", "quantities": [{"quantity": "segregation energy, in eV: the guest's lowest form at the boundary less its lowest in the bulk, so negative where it's bound", "methods_and_checks": ["r²SCAN relaxations, from a learned potential's search, with the other methods as single points on those structures, scaled to their own lattices. They're at 0 K, with one guest in a small periodic cell. A guest is kept to its named sort of site, in the bulk too, though it may prefer another. In our tests on 6 cases in conducting compounds, twice the area moved the lowest segregation energy by 0.03 eV on average (3% of the mean size, and at most 0.05 eV), and the change in the work of separation by 0.02 eV on average (2% of the mean size, and at most 0.03 eV). Harder searches on other potentials found a form over 0.05 eV lower, in the bulk or at the boundary, in 1 of 20 random cases, and on the faces in 1 of 20. The wider cells were of NiAl, RuAl and TiN, the searches were in those, ZrN and TaN, and neither had a silicide or an antisite. Too few measurements could be compared to pass or fail our segregation energies in conducting compounds. Against the only one, a loosely measured free energy in NiAl, r²SCAN bound the guest too strongly, by 438% of the measured size."], "members": [{"member": "Σ3 (112)[1-10] symmetric tilt boundary", "r²SCAN": -1.0, "PBEsol": -0.93, "RPBE": -0.9}, {"member": "Σ5 (310)[001] symmetric tilt boundary", "r²SCAN": -1.45, "PBEsol": -1.37, "RPBE": -1.3}, {"member": "Σ3 (111)[1-10] symmetric tilt boundary", "r²SCAN": -1.29, "PBEsol": -1.21, "RPBE": -1.22}], "agreement": {"margin": 0.05, "all methods": {"on_each_member's_sign": {"agree": 3, "disagree": 0}, "on_each_pair's_order": {"agree": 3, "disagree": 0}}, "PBEsol against r²SCAN": {"on_each_member's_sign": {"agree": 3, "disagree": 0}, "on_each_pair's_order": {"agree": 3, "disagree": 0}, "mean_difference": 0.0767, "mean_absolute_difference_as_percent_of_the_mean_size": 6.1, "mean_absolute_difference_in_changes_between_members_as_percent_of_their_mean_size": 2.2}, "RPBE against r²SCAN": {"on_each_member's_sign": {"agree": 3, "disagree": 0}, "on_each_pair's_order": {"agree": 3, "disagree": 0}, "mean_difference": 0.107, "mean_absolute_difference_as_percent_of_the_mean_size": 8.6, "mean_absolute_difference_in_changes_between_members_as_percent_of_their_mean_size": 17.8}}}, {"quantity": "change in the ideal work of separation, in eV for each guest, when the boundary is parted into two free faces, with the guest in its lowest form on or just under either face", "methods_and_checks": ["r²SCAN relaxations, from a learned potential's search, with the other methods as single points on those structures, scaled to their own lattices. They're at 0 K, with one guest in a small periodic cell. A guest is kept to its named sort of site, in the bulk too, though it may prefer another. In our tests on 6 cases in conducting compounds, twice the area moved the lowest segregation energy by 0.03 eV on average (3% of the mean size, and at most 0.05 eV), and the change in the work of separation by 0.02 eV on average (2% of the mean size, and at most 0.03 eV). Harder searches on other potentials found a form over 0.05 eV lower, in the bulk or at the boundary, in 1 of 20 random cases, and on the faces in 1 of 20. The wider cells were of NiAl, RuAl and TiN, the searches were in those, ZrN and TaN, and neither had a silicide or an antisite. Too few measurements could be compared to pass or fail our changes to cohesion in conducting compounds. r²SCAN had the right sign for 0 of 2 guests that mechanical tests find to strengthen NiAl's boundaries, or for 2 of 2 with the guest left where the cut finds it. No other compound was checked."], "members": [{"member": "Σ3 (112)[1-10] symmetric tilt boundary", "r²SCAN": -1.11, "PBEsol": -1.11, "RPBE": -1.03}, {"member": "Σ5 (310)[001] symmetric tilt boundary", "r²SCAN": -1.16, "PBEsol": -1.14, "RPBE": -1.07}, {"member": "Σ3 (111)[1-10] symmetric tilt boundary", "note": "Relaxed again without the guest, the host of the lowest form on the faces ends in another form, 0.24 eV below the clean parted cell in r²SCAN. The guest's energies there count from that host. If it takes that form only once the guest has gone, they're too high by as much. So its faces are metastable, and the value of a guest that disturbs them is unsure by up to about 0.3 eV. ", "r²SCAN": -1.7, "PBEsol": -1.66, "RPBE": -1.46}], "agreement": {"margin": 0.05, "all methods": {"on_each_member's_sign": {"agree": 3, "disagree": 0}, "on_each_pair's_order": {"agree": 2, "disagree": 0, "too_close_to_tell": 1}}, "PBEsol against r²SCAN": {"on_each_member's_sign": {"agree": 3, "disagree": 0}, "on_each_pair's_order": {"agree": 2, "disagree": 0, "too_close_to_tell": 1}, "mean_difference": 0.02, "mean_absolute_difference_as_percent_of_the_mean_size": 1.5, "mean_absolute_difference_in_changes_between_members_as_percent_of_their_mean_size": 6.8}, "RPBE against r²SCAN": {"on_each_member's_sign": {"agree": 3, "disagree": 0}, "on_each_pair's_order": {"agree": 2, "disagree": 0, "too_close_to_tell": 1}, "mean_difference": 0.137, "mean_absolute_difference_as_percent_of_the_mean_size": 10.3, "mean_absolute_difference_in_changes_between_members_as_percent_of_their_mean_size": 27.1}}}]}